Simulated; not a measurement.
{"formula": "Ta2FeRuAs2", "space_group": "Pm", "property": "magnetic ground state among collinear orders", "method": {"name": "r²SCAN", "program": "dft", "known_error": "On insulators without a U in our tests, it told rightly whether a magnet has a net moment or is an antiferromagnet in 124 of 135, missed measured ordered moments by 0.4 μB on average, and gave an order to 9 of 22 that really have none. Its competing phases and elements may have used any of our builds. Put on one zero, their energies agreed within 0.13 meV per atom in nine of ten, but about one magnetic run in fifty ended in another state."}, "notes": ["The values leave out spin–orbit coupling.", "r²SCAN puts the magnetic metals Cr, Fe and Co too low in energy beside many of their compounds, so one that has been made can seem unstable, most of all where that element is among its competing phases."], "structure": {"cell": {"a": 7.117, "b": 4.09, "c": 13.618, "beta": 99.71}, "sites": [["Ta", "1a", 0, 0, 0], ["Ta", "1a", 0.2405, 0, 0.749], ["Ta", "1a", 0.4878, 0, 0.4864], ["Ta", "1a", 0.7521, 0, 0.2479], ["Ta", "1b", 0.2347, 0.5, 0.2459], ["Ta", "1b", 0.4795, 0.5, 0.9931], ["Ta", "1b", 0.7387, 0.5, 0.7444], ["Ta", "1b", 0.9888, 0.5, 0.4868], ["Fe", "1a", 0.056, 0, 0.1851], ["Fe", "1a", 0.2999, 0, 0.9332], ["Fe", "1a", 0.8042, 0, 0.4284], ["Fe", "1b", 0.3008, 0.5, 0.4271], ["Ru", "1a", 0.5499, 0, 0.6787], ["Ru", "1b", 0.0516, 0.5, 0.6803], ["Ru", "1b", 0.5543, 0.5, 0.1831], ["Ru", "1b", 0.8033, 0.5, 0.9344], ["As", "1a", 0.1175, 0, 0.3684], ["As", "1a", 0.3573, 0, 0.1183], ["As", "1a", 0.6047, 0, 0.8715], ["As", "1a", 0.8617, 0, 0.6092], ["As", "1b", 0.122, 0.5, 0.8726], ["As", "1b", 0.3599, 0.5, 0.6086], ["As", "1b", 0.6172, 0.5, 0.3725], ["As", "1b", 0.8768, 0.5, 0.1245]], "relaxed_in": "r²SCAN", "starting_structure": "a calculated one from the Open Quantum Materials Database"}, "values": {"magnetic_order": "none", "kind_of_order_is_decided_in_this_method": true, "net_moment_μB_per_formula_unit": 0.0}, "ground_state": {"method": "r²SCAN", "program": "dft", "energy_above_hull_meV_per_atom": 46}, "notes_on_the_results": {"notes": ["No moments survive from a start with parallel spins.", "At its size, the gap in r²SCAN is typically 20 to 40% too narrow, by our tests, and can be under half the real one."]}}